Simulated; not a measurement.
{"formula": "Ba3Al3As5", "space_group": "R-3c", "property": "point defect", "of": {"defect": "Se on As's site", "site": ["As", "18e", 0.6306, 0, 0.25]}, "method": {"name": "HSE06 supercell at one k-point, with the atoms held where r²SCAN+rVV10 left them after a search in PBEsol, and corrected for its size", "program": "VASP 6.6.1, with our DFT code for the band gap and the permittivities, and pydefect 0.10.1 for the correction"}, "notes": ["Only the nearest neighbours are listed, so longer bonds may be left out.", "The remaining notes are on the crystal's structure and ground state.", "The gap in r²SCAN+rVV10 is typically 20 to 30% too narrow, by our tests."], "caution": "Some of these results are doubtful; see the notes after them.", "values": {"host_band_gap_eV": 1.95, "stable_charges": [1, 0, -1], "transition_levels": [{"charges": "+1/0", "above_valence_band_eV": 1.85, "below_conduction_band_eV": 0.09, "kind": "shallow donor"}, {"charges": "0/-1", "above_valence_band_eV": 1.9, "below_conduction_band_eV": 0.04}]}, "structure": {"cell": {"a": 14.969, "c": 29.713}, "sites": [["Ba", "6a", 0, 0, 0.25], ["Ba", "12c", 0, 0, 0.1017], ["Ba", "36f", 0.0243, 0.472, 0.3272], ["Al", "18e", 0.271, 0, 0.25], ["Al", "36f", 0.0315, 0.4767, 0.0489], ["As", "18e", 0.6306, 0, 0.25], ["As", "36f", 0.0393, 0.2237, 0.9313], ["As", "36f", 0.0633, 0.1988, 0.3117]], "relaxed_in": "r²SCAN+rVV10", "starting_structure": "a measured one from the Crystallography Open Database"}, "ground_state": {"method": "r²SCAN+rVV10", "program": "our DFT code", "energy_above_hull_meV_per_atom": 0, "magnetic_order": "none"}, "notes_on_the_results": {"notes": ["Charges from +1 to −1 were calculated, in a supercell of 66 atoms whose images lie 13.1 Å apart. There, at one mean-value k-point, away from Γ, VASP relaxed 13 defect structures with PBEsol, and then, with r²SCAN+rVV10, the best at each charge that the defect held. A relaxation stops, often at its first step in the second functional, once it is predicted to gain under 4 meV more in the first or 8 meV in the second, and that gain is counted. One that runs out of steps may have up to 50 meV left. The size correction (after Kumagai and Oba) uses a static permittivity of 16.1. Of three sites it is on the one that is lowest at a charge of +1, by 0.15 and 0.59 eV in PBEsol. Its other charges were started only there, and on another site its levels may differ.", "VASP then ran HSE06 on three of the defect's structures and on the perfect cell, with the atoms held. Those are the states that were stable in r²SCAN or might become so, and the hybrid hasn't tested any other charge. The valence-band top is the perfect cell's highest level, moved by r²SCAN's step from its k-point to the true top, and the gap of 1.9 eV is HSE06's by our DFT code.", "As the Fermi level rises through the gap, the defect's charge goes from +1 to 0, then −1. (+1/0) is shallow: no deeper state of its electron was found, and a hydrogen-like model with a calculated band mass of 1.8 free-electron masses binds it by roughly 0.094 eV. (0/−1) lies 1.90 eV above the valence-band top and 0.04 eV below the conduction-band bottom.", "Counting from the valence-band top, the study from r²SCAN+rVV10's energies, in the same gap, has (+1/0) shallow, about 0.094 eV from the conduction-band bottom by a hydrogen-like model; (0/−1) at 1.86 eV.", "At a charge of +1, it has 2 Al at 2.45 Å, where As had 2 Al at 2.41 Å. At a charge of −1, it has 2 Al at 2.39 to 2.69 Å and 1 Ba at 3.30 Å, where As had 2 Al at 2.41 Å and 1 Ba at 3.45 Å, and lies 0.3 Å off the site.", "In HSE06 some of the charge is in a band at a charge of 0, so that state is left out.", "At a charge of −1 the extra electrons spread widely from each of the search's usual starting structures that settled in PBEsol, whose conduction band lies too low. So four distorted starting structures were relaxed again at a k-point where that band lies 0.15 eV higher. The lowest structure that kept those electrons localised was relaxed in r²SCAN+rVV10 at the usual k-point, and kept them there too.", "These further numbers aren't settled. A state at a charge of 0 isn't counted, since some of the charge is in a band. If it is counted, then by HSE06's own states, at +1, 0 and −1, (+1/0) lies 0.16 eV below the conduction-band bottom. The energy of so spread an electron depends on the cell. At its one k-point, the perfect crystal's lowest empty level lies 0.05 eV above the conduction-band bottom, and the electron gains up to 0.07 eV by exchange with itself.", "A shallow level's depth isn't the hybrid's own, since the model takes its mass and permittivity from the study in r²SCAN. The level (0/−1) lies so near the conduction-band bottom that the charge −1 may not be stable."], "on_the_method": {"known_error": "Twenty donors' levels were 0.13 eV from measured ones on average, but the eight deeper than 0.1 eV were 0.3 off and the worst 1.2."}}, "run_times": {"this_property": ["Our DFT code, r²SCAN single point, 2 runs (66 atoms): 17 s (9 k-points) and 25 s (3×3×3 k-mesh) on 16 vCPUs (AMD EPYC).", "Our DFT code, r²SCAN single point with band energies, 3 runs (66 atoms): from 31 s (16 k-points, bands at 4 k-points) to 75 s (9 k-points, bands at 25 k-points) on 16 vCPUs (AMD EPYC), summing to 2.9 min.", "Our DFT code, HSE06 single point (66 atoms, 4 k-points): 9.6 min on 32 vCPUs (AMD EPYC).", "Our DFT code, r²SCAN DFPT Γ-point phonons, permittivity and Born charges with their ground state (66 atoms, 2×2×2 k-mesh, further k-points of its own for the field's response): 7.6 min on 16 vCPUs (AMD EPYC).", "pydefect, finite-size charge corrections, 15 runs: 2 to 5 s each on 4 vCPUs, summing to 47 s.", "Its runs, timed or not, include those on the perfect crystal, and the semilocal search for the defect's structures."]}}